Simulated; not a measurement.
{"material": "amorphous Nb₀.₆Ta₀.₄O₂.₅ on Si", "family": "amorphous insulators on silicon, germanium and other cubic channels", "design": {"channel": "Si", "host": "Nb", "guest": "Ta", "share": 0.4, "nitrogen": 0}, "what": "one periodic stack of amorphous Nb₀.₆Ta₀.₄O₂.₅ and Si(001), with two interfaces", "formula": "Nb18Ta12O91Si88", "method": "A stack is periodic, with two abrupt interfaces on Si(001), and has no native oxide, interlayer, hydrogen or fixed charge. The insulator has just enough extra anions to take the electrons of the faces' cut bonds. The insulator was melted and quenched between the faces by the learned potential PET-MAD, with every mass set to 25 u, under restraints that keep the channel whole, its back bonds free of anions, the anions apart and the film unpolarised. Then r²SCAN relaxed it for up to about eight steps at one k-point, with the channel's inner planes held, and lined up the two sides by the potentials at their atoms. The insulator's edges are medians over 6 cells of the glass alone, which PET-MAD quenched and r²SCAN relaxed. They are from PBE0 with 1/ε∞ of exact exchange, in one snapshot of PET-MAD's zero-point and 300 K vibrations. The channel's edges are HSE06's at r²SCAN's lattice, with the valence edge raised as spin–orbit coupling raises r²SCAN's. The code is our DFT code, but for the channel's lattice and spin–orbit shift and the glass's ε∞, which are VASP's.", "check_against_measurements": {"summary": "This method failed its check, against internal photoemission from one group on 12 channels and photoemission from seven groups on silicon. Between channels, a change in the insulator's conduction edge over the channel's valence edge was 0.68 eV off (root mean square), where 0.5 was allowed and predicting no change gives 0.70. A change of insulator was 0.69 eV off for electrons, against 0.64, and 0.87 for holes, against 0.92. Without silica, both were about twice as far off as predicting no change. Against internal photoemission, the conduction edges of insulators other than silica lay 0.5 eV too low on silicon, on average, and 0.5 eV too high on germanium. Barriers for holes were 0.7 eV too high on average, and Al₂O₃'s and HfO₂'s on silicon 0.9 to 2.3 eV too high. Nine of the alloy channels weren't compared, SiGe among them. The channel's gap, which the barrier for electrons subtracts, is unchecked, as are the density, the permittivity and the bonds.", "properties": {}}, "caveats": ["The potential feels no long-range field, and it sets where the ions near the interface end up, and so the interface's dipole. Melting eight pairs again in r²SCAN moved their mean barriers by up to 0.7 eV, and the standard errors leave that out.", "A stack has a gap if r²SCAN gives it over 0.3 eV at its one k-point. The others are averaged in, and the mean is unsound if they are the majority.", "By our own rule, a cell is partly crystallised if its cations' strongest Bragg peak is over half a perfect crystal's. Glassy ones have 0.15 to 0.4 of it, and some lie between.", "The hybrid's gaps of these glasses can miss those of real films by about 2 eV either way. Silica's is 9.9 eV against a measured 8.9 (Afanas'ev and Stesmans, 2000)."], "this_stack": {"electron_barrier_ev": 0.135, "hole_barrier_ev": 3.803, "r2scan_gap_at_one_k_point_ev": 0.079}, "mean_of_all_stacks": {"electron_barrier_ev": 0.249, "hole_barrier_ev": 3.689, "percent_with_a_gap": 60.0}, "partly_crystallised": false, "strongest_bragg_peak_of_the_cations": 0.246, "mean_atom_of_the_channel_faces": {"bonds_to_insulator_anions": 2.0, "bonds_to_insulator_cations": 0.0, "bonds_along_the_face": 0.0, "share_with_under_four_bonds": 0.0}, "largest_force_left_ev_angstrom": 0.374, "quench_ps": 13.8, "structure_from_learned_potential": {"lattice_angstrom": [[10.88, 0.0, 0.0], [0.0, 10.88, 0.0], [0.0, 0.0, 34.53]], "sites_fractional": [["Si", 0.0257, 0.0058, 0.3971], ["Si", 0.2274, 0.2182, 0.3967], ["Si", 0.0326, 0.5211, 0.3946], ["Si", 0.2278, 0.7371, 0.3958], ["Si", 0.5376, 0.0162, 0.3945], ["Si", 0.7253, 0.2398, 0.3996], ["Si", 0.5209, 0.524, 0.3921], ["Si", 0.7236, 0.7348, 0.3907], ["Si", 0.1334, 0.3729, 0.3563], ["Si", 0.3788, 0.1189, 0.3578], ["Si", 0.1263, 0.8739, 0.3535], ["Si", 0.3735, 0.6309, 0.3559], ["Si", 0.624, 0.3731, 0.355], ["Si", 0.876, 0.1264, 0.361], ["Si", 0.6291, 0.8788, 0.3508], ["Si", 0.8803, 0.6255, 0.3564], ["Si", 0.9989, 0.2506, 0.3178], ["Si", 0.2541, 0.9995, 0.3157], ["Si", 0.9985, 0.7505, 0.3152], ["Si", 0.254, 0.5, 0.3159], ["Si", 0.497, 0.2488, 0.3163], ["Si", 0.7588, 0.0063, 0.3156], ["Si", 0.4974, 0.7525, 0.3148], ["Si", 0.7529, 0.4993, 0.3163], ["Si", 0.125, 0.125, 0.2757], ["Si", 0.375, 0.375, 0.2757], ["Si", 0.125, 0.625, 0.2757], ["Si", 0.375, 0.875, 0.2757], ["Si", 0.625, 0.125, 0.2757], ["Si", 0.875, 0.375, 0.2757], ["Si", 0.625, 0.625, 0.2757], ["Si", 0.875, 0.875, 0.2757], ["Si", 0.0, 0.0, 0.2363], ["Si", 0.25, 0.25, 0.2363], ["Si", 0.0, 0.5, 0.2363], ["Si", 0.25, 0.75, 0.2363], ["Si", 0.5, 0.0, 0.2363], ["Si", 0.75, 0.25, 0.2363], ["Si", 0.5, 0.5, 0.2363], ["Si", 0.75, 0.75, 0.2363], ["Si", 0.125, 0.375, 0.1969], ["Si", 0.375, 0.125, 0.1969], ["Si", 0.125, 0.875, 0.1969], ["Si", 0.375, 0.625, 0.1969], ["Si", 0.625, 0.375, 0.1969], ["Si", 0.875, 0.125, 0.1969], ["Si", 0.625, 0.875, 0.1969], ["Si", 0.875, 0.625, 0.1969], ["Si", 0.0, 0.25, 0.1575], ["Si", 0.25, 0.0, 0.1575], ["Si", 0.0, 0.75, 0.1575], ["Si", 0.25, 0.5, 0.1575], ["Si", 0.5, 0.25, 0.1575], ["Si", 0.75, 0.0, 0.1575], ["Si", 0.5, 0.75, 0.1575], ["Si", 0.75, 0.5, 0.1575], ["Si", 0.125, 0.125, 0.1182], ["Si", 0.375, 0.375, 0.1182], ["Si", 0.125, 0.625, 0.1182], ["Si", 0.375, 0.875, 0.1182], ["Si", 0.625, 0.125, 0.1182], ["Si", 0.875, 0.375, 0.1182], ["Si", 0.625, 0.625, 0.1182], ["Si", 0.875, 0.875, 0.1182], ["Si", 0.0028, 0.0005, 0.079], ["Si", 0.2536, 0.2488, 0.077], ["Si", 0.9986, 0.5062, 0.0789], ["Si", 0.2424, 0.7516, 0.079], ["Si", 0.4944, 0.0058, 0.0798], ["Si", 0.7524, 0.2496, 0.0801], ["Si", 0.5001, 0.4972, 0.0771], ["Si", 0.7489, 0.7474, 0.0802], ["Si", 0.1247, 0.38, 0.0414], ["Si", 0.3816, 0.1267, 0.035], ["Si", 0.1139, 0.8709, 0.0375], ["Si", 0.3662, 0.6256, 0.041], ["Si", 0.6303, 0.366, 0.0388], ["Si", 0.8836, 0.1318, 0.0412], ["Si", 0.62, 0.8742, 0.0448], ["Si", 0.8725, 0.6308, 0.0387], ["Si", 0.9854, 0.2797, 0.001], ["Si", 0.2662, 0.9733, 0.0023], ["Si", 0.9495, 0.7875, 0.9963], ["Si", 0.242, 0.5035, 0.0001], ["Si", 0.5554, 0.207, 0.9969], ["Si", 0.7519, 0.998, 0.0099], ["Si", 0.4743, 0.7735, 0.0062], ["Si", 0.773, 0.4788, 0.0021], ["Nb", 0.3329, 0.1369, 0.8548], ["O", 0.6131, 0.8948, 0.8119], ["O", 0.8211, 0.7422, 0.8128], ["O", 0.4658, 0.6909, 0.4722], ["Nb", 0.6092, 0.6255, 0.927], ["Ta", 0.056, 0.9546, 0.6718], ["O", 0.2235, 0.0199, 0.8794], ["O", 0.9018, 0.3857, 0.5087], ["O", 0.3737, 0.8745, 0.9917], ["Ta", 0.5028, 0.0104, 0.7054], ["O", 0.2784, 0.7862, 0.5142], ["Ta", 0.3983, 0.3545, 0.9294], ["O", 0.3854, 0.0725, 0.8072], ["O", 0.7459, 0.6258, 0.8936], ["O", 0.4987, 0.3336, 0.7781], ["O", 0.0265, 0.9446, 0.7301], ["O", 0.2054, 0.8762, 0.6952], ["O", 0.9867, 0.0625, 0.9138], ["Ta", 0.4035, 0.7418, 0.5456], ["O", 0.125, 0.1137, 0.4085], ["Nb", 0.5886, 0.4774, 0.7829], ["O", 0.9615, 0.8013, 0.6685], ["O", 0.8776, 0.9901, 0.81], ["O", 0.9125, 0.2132, 0.8591], ["O", 0.6727, 0.5096, 0.4864], ["O", 0.3636, 0.7756, 0.5997], ["O", 0.2866, 0.4667, 0.8981], ["O", 0.9773, 0.4454, 0.4302], ["O", 0.0363, 0.3737, 0.6918], ["Nb", 0.0734, 0.6242, 0.9203], ["O", 0.4544, 0.5772, 0.5385], ["O", 0.5311, 0.2712, 0.9554], ["O", 0.1496, 0.693, 0.8204], ["O", 0.4225, 0.5235, 0.8219], ["Nb", 0.3438, 0.213, 0.4878], ["O", 0.4543, 0.3507, 0.4988], ["O", 0.944, 0.2205, 0.7379], ["O", 0.1331, 0.119, 0.6806], ["O", 0.1881, 0.7289, 0.9002], ["O", 0.5169, 0.4948, 0.9149], ["O", 0.5031, 0.8569, 0.5241], ["O", 0.7125, 0.5454, 0.965], ["Nb", 0.7869, 0.1213, 0.7021], ["O", 0.0154, 0.4536, 0.762], ["O", 0.4132, 0.9751, 0.6573], ["Ta", 0.3067, 0.8477, 0.6462], ["O", 0.0149, 0.8902, 0.8646], ["O", 0.7717, 0.2922, 0.6945], ["O", 0.6272, 0.1275, 0.4102], ["O", 0.344, 0.421, 0.9773], ["O", 0.2862, 0.2615, 0.4376], ["Nb", 0.8254, 0.6079, 0.8462], ["Nb", 0.1716, 0.8372, 0.8517], ["O", 0.2784, 0.303, 0.729], ["O", 0.9919, 0.9217, 0.4347], ["Nb", 0.9173, 0.7178, 0.714], ["O", 0.1279, 0.6309, 0.4092], ["O", 0.2721, 0.5785, 0.7509], ["O", 0.1963, 0.0089, 0.9621], ["O", 0.4724, 0.0484, 0.8793], ["O", 0.2277, 0.2302, 0.52], ["O", 0.7872, 0.7909, 0.7387], ["O", 0.1544, 0.9305, 0.804], ["Nb", 0.1868, 0.9601, 0.7525], ["O", 0.7542, 0.8089, 0.4306], ["O", 0.5275, 0.1513, 0.7376], ["O", 0.6684, 0.5283, 0.8273], ["O", 0.1535, 0.567, 0.9683], ["O", 0.5349, 0.7136, 0.9683], ["O", 0.6549, 0.0947, 0.9884], ["O", 0.9081, 0.4593, 0.8335], ["O", 0.849, 0.8684, 0.5077], ["O", 0.7415, 0.4338, 0.7583], ["Ta", 0.5064, 0.5176, 0.4863], ["Nb", 0.8914, 0.803, 0.4649], ["O", 0.1603, 0.2403, 0.8729], ["O", 0.4665, 0.4764, 0.433], ["Nb", 0.141, 0.1257, 0.9259], ["Ta", 0.517, 0.8944, 0.8596], ["O", 0.0621, 0.2298, 0.9638], ["O", 0.5281, 0.611, 0.7524], ["Nb", 0.0194, 0.3513, 0.8608], ["O", 0.7484, 0.983, 0.8795], ["O", 0.2987, 0.2138, 0.9325], ["Nb", 0.1313, 0.5722, 0.7803], ["O", 0.3655, 0.7122, 0.679], ["O", 0.2782, 0.8124, 0.4335], ["O", 0.3113, 0.8186, 0.7621], ["O", 0.0405, 0.6944, 0.7503], ["O", 0.0251, 0.4394, 0.9057], ["O", 0.6469, 0.0597, 0.6761], ["O", 0.3695, 0.0346, 0.4854], ["Ta", 0.1143, 0.2425, 0.7167], ["O", 0.8966, 0.6319, 0.4722], ["O", 0.8457, 0.897, 0.9886], ["Ta", 0.3736, 0.2011, 0.7638], ["Ta", 0.843, 0.4543, 0.4681], ["O", 0.8698, 0.56, 0.7022], ["Nb", 0.3197, 0.4221, 0.8459], ["Ta", 0.8972, 0.0311, 0.8658], ["O", 0.5218, 0.8547, 0.7251], ["Ta", 0.8835, 0.3939, 0.7257], ["O", 0.6305, 0.623, 0.4026], ["O", 0.1499, 0.4526, 0.8272], ["O", 0.1543, 0.914, 0.6268], ["O", 0.5031, 0.9282, 0.431], ["O", 0.7475, 0.0294, 0.7472], ["O", 0.9796, 0.7291, 0.9537], ["Nb", 0.4013, 0.8616, 0.4708], ["O", 0.903, 0.0516, 0.6697], ["O", 0.8789, 0.3792, 0.9884], ["O", 0.3411, 0.043, 0.7301], ["O", 0.1705, 0.1345, 0.7632], ["Nb", 0.3969, 0.7104, 0.733], ["O", 0.5617, 0.776, 0.8948], ["O", 0.9682, 0.6495, 0.8769], ["O", 0.7631, 0.3178, 0.4373], ["Nb", 0.7637, 0.8961, 0.7851], ["O", 0.422, 0.2905, 0.8731], ["O", 0.3005, 0.2728, 0.8129], ["O", 0.3622, 0.8393, 0.8484]]}, "structure_after_r2scan": {"lattice_angstrom": [[10.88, 0.0, 0.0], [0.0, 10.88, 0.0], [0.0, 0.0, 34.53]], "sites_fractional": [["Si", 0.0202, 0.0067, 0.395], ["Si", 0.2195, 0.2209, 0.3933], ["Si", 0.0268, 0.5212, 0.3935], ["Si", 0.224, 0.7354, 0.3935], ["Si", 0.532, 0.0194, 0.3934], ["Si", 0.7222, 0.2413, 0.3975], ["Si", 0.5167, 0.5243, 0.3912], ["Si", 0.7182, 0.736, 0.3896], ["Si", 0.1261, 0.3745, 0.3545], ["Si", 0.3744, 0.1211, 0.3569], ["Si", 0.1227, 0.8743, 0.3525], ["Si", 0.3706, 0.6302, 0.3549], ["Si", 0.6206, 0.3744, 0.3541], ["Si", 0.8721, 0.1271, 0.3601], ["Si", 0.6235, 0.8799, 0.3504], ["Si", 0.8762, 0.6271, 0.3562], ["Si", 0.9961, 0.2487, 0.3167], ["Si", 0.2526, 0.9987, 0.3151], ["Si", 0.9967, 0.7491, 0.3146], ["Si", 0.2517, 0.4989, 0.3152], ["Si", 0.4959, 0.2483, 0.3156], ["Si", 0.7562, 0.0052, 0.3153], ["Si", 0.4957, 0.7512, 0.3142], ["Si", 0.7514, 0.4994, 0.3159], ["Si", 0.125, 0.125, 0.2757], ["Si", 0.375, 0.375, 0.2757], ["Si", 0.125, 0.625, 0.2757], ["Si", 0.375, 0.875, 0.2757], ["Si", 0.625, 0.125, 0.2757], ["Si", 0.875, 0.375, 0.2757], ["Si", 0.625, 0.625, 0.2757], ["Si", 0.875, 0.875, 0.2757], ["Si", 0.0, 0.0, 0.2363], ["Si", 0.25, 0.25, 0.2363], ["Si", 0.0, 0.5, 0.2363], ["Si", 0.25, 0.75, 0.2363], ["Si", 0.5, 0.0, 0.2363], ["Si", 0.75, 0.25, 0.2363], ["Si", 0.5, 0.5, 0.2363], ["Si", 0.75, 0.75, 0.2363], ["Si", 0.125, 0.375, 0.1969], ["Si", 0.375, 0.125, 0.1969], ["Si", 0.125, 0.875, 0.1969], ["Si", 0.375, 0.625, 0.1969], ["Si", 0.625, 0.375, 0.1969], ["Si", 0.875, 0.125, 0.1969], ["Si", 0.625, 0.875, 0.1969], ["Si", 0.875, 0.625, 0.1969], ["Si", 0.0, 0.25, 0.1575], ["Si", 0.25, 0.0, 0.1575], ["Si", 0.0, 0.75, 0.1575], ["Si", 0.25, 0.5, 0.1575], ["Si", 0.5, 0.25, 0.1575], ["Si", 0.75, 0.0, 0.1575], ["Si", 0.5, 0.75, 0.1575], ["Si", 0.75, 0.5, 0.1575], ["Si", 0.125, 0.125, 0.1182], ["Si", 0.375, 0.375, 0.1182], ["Si", 0.125, 0.625, 0.1182], ["Si", 0.375, 0.875, 0.1182], ["Si", 0.625, 0.125, 0.1182], ["Si", 0.875, 0.375, 0.1182], ["Si", 0.625, 0.625, 0.1182], ["Si", 0.875, 0.875, 0.1182], ["Si", 0.0034, 0.9997, 0.0789], ["Si", 0.2559, 0.2474, 0.0768], ["Si", 0.0014, 0.5047, 0.0787], ["Si", 0.2441, 0.7487, 0.0783], ["Si", 0.4973, 0.0029, 0.0794], ["Si", 0.7521, 0.2498, 0.0794], ["Si", 0.5011, 0.4949, 0.0765], ["Si", 0.7501, 0.7464, 0.0798], ["Si", 0.1278, 0.3783, 0.0404], ["Si", 0.3852, 0.1251, 0.0343], ["Si", 0.115, 0.8701, 0.0369], ["Si", 0.3679, 0.6221, 0.0392], ["Si", 0.6311, 0.3654, 0.0363], ["Si", 0.8826, 0.1294, 0.0408], ["Si", 0.6222, 0.8724, 0.0436], ["Si", 0.8754, 0.63, 0.0383], ["Si", 0.9865, 0.2762, 0.0017], ["Si", 0.2724, 0.9686, 0.0031], ["Si", 0.9508, 0.7877, 0.9958], ["Si", 0.2437, 0.4994, 0.998], ["Si", 0.5567, 0.2036, 0.9948], ["Si", 0.7526, 0.9967, 0.0082], ["Si", 0.4772, 0.7707, 0.0052], ["Si", 0.7804, 0.4766, 0.0014], ["Nb", 0.3527, 0.1398, 0.851], ["O", 0.6276, 0.8858, 0.8092], ["O", 0.8391, 0.7411, 0.8136], ["O", 0.4512, 0.6849, 0.4778], ["Nb", 0.6224, 0.626, 0.927], ["Ta", 0.055, 0.9548, 0.673], ["O", 0.2381, 0.0242, 0.8766], ["O", 0.895, 0.3901, 0.5074], ["O", 0.3767, 0.8704, 0.9892], ["Ta", 0.5, 0.9866, 0.6938], ["O", 0.2584, 0.7823, 0.5099], ["Ta", 0.4051, 0.3589, 0.9253], ["O", 0.4196, 0.0694, 0.805], ["O", 0.7446, 0.602, 0.8883], ["O", 0.534, 0.3101, 0.7709], ["O", 0.0398, 0.9678, 0.7301], ["O", 0.2122, 0.8792, 0.6926], ["O", 0.9996, 0.0631, 0.9087], ["Ta", 0.3911, 0.7309, 0.5366], ["O", 0.1206, 0.1142, 0.406], ["Nb", 0.6027, 0.4663, 0.7751], ["O", 0.9782, 0.7899, 0.6771], ["O", 0.8935, 0.9864, 0.8048], ["O", 0.9316, 0.2052, 0.851], ["O", 0.6631, 0.5054, 0.4857], ["O", 0.348, 0.7718, 0.5916], ["O", 0.3016, 0.4677, 0.89], ["O", 0.9725, 0.4466, 0.4295], ["O", 0.0635, 0.3738, 0.692], ["Nb", 0.0763, 0.6269, 0.919], ["O", 0.4347, 0.5611, 0.5382], ["O", 0.5259, 0.2629, 0.9523], ["O", 0.1861, 0.6958, 0.8218], ["O", 0.4353, 0.5061, 0.8119], ["Nb", 0.3164, 0.2242, 0.4851], ["O", 0.4375, 0.3448, 0.4969], ["O", 0.0113, 0.2801, 0.7543], ["O", 0.129, 0.1228, 0.6789], ["O", 0.1914, 0.7336, 0.8998], ["O", 0.5232, 0.4975, 0.9158], ["O", 0.4795, 0.8681, 0.5188], ["O", 0.7281, 0.5474, 0.963], ["Nb", 0.7656, 0.0999, 0.6965], ["O", 0.9991, 0.5386, 0.7567], ["O", 0.403, 0.9624, 0.6479], ["Ta", 0.2935, 0.8331, 0.639], ["O", 0.0325, 0.892, 0.8603], ["O", 0.8162, 0.2649, 0.7003], ["O", 0.6239, 0.1295, 0.4082], ["O", 0.3418, 0.418, 0.9724], ["O", 0.273, 0.2732, 0.434], ["Nb", 0.8327, 0.5967, 0.8428], ["Nb", 0.1974, 0.8488, 0.8534], ["O", 0.3143, 0.2863, 0.7228], ["O", 0.9836, 0.9246, 0.4326], ["Nb", 0.9429, 0.6884, 0.7187], ["O", 0.125, 0.6292, 0.4073], ["O", 0.2799, 0.5658, 0.7431], ["O", 0.2044, 0.0028, 0.9612], ["O", 0.4884, 0.0542, 0.8778], ["O", 0.1958, 0.2516, 0.515], ["O", 0.8092, 0.7641, 0.741], ["O", 0.1885, 0.9242, 0.8031], ["Nb", 0.2004, 0.9424, 0.7499], ["O", 0.7438, 0.815, 0.4289], ["O", 0.5506, 0.1313, 0.7251], ["O", 0.6798, 0.5282, 0.8185], ["O", 0.1566, 0.5605, 0.9645], ["O", 0.5374, 0.7096, 0.9668], ["O", 0.6572, 0.0925, 0.9851], ["O", 0.9179, 0.4542, 0.8277], ["O", 0.8399, 0.8723, 0.506], ["O", 0.7567, 0.434, 0.7519], ["Ta", 0.4961, 0.5125, 0.486], ["Nb", 0.8811, 0.8075, 0.4631], ["O", 0.1862, 0.2483, 0.8581], ["O", 0.46, 0.4776, 0.4319], ["Nb", 0.1488, 0.1218, 0.9281], ["Ta", 0.5457, 0.9013, 0.8597], ["O", 0.0644, 0.2208, 0.9645], ["O", 0.5356, 0.5874, 0.741], ["Nb", 0.0378, 0.3462, 0.852], ["O", 0.7571, 0.9853, 0.872], ["O", 0.2927, 0.2209, 0.9245], ["Nb", 0.155, 0.6038, 0.7774], ["O", 0.3481, 0.6952, 0.6714], ["O", 0.276, 0.8122, 0.4307], ["O", 0.3323, 0.7963, 0.7562], ["O", 0.0905, 0.7457, 0.7497], ["O", 0.0449, 0.4291, 0.8971], ["O", 0.6416, 0.0429, 0.6638], ["O", 0.3321, 0.0421, 0.4819], ["Ta", 0.1446, 0.2427, 0.7172], ["O", 0.8835, 0.6351, 0.4691], ["O", 0.8464, 0.8958, 0.986], ["Ta", 0.4066, 0.1815, 0.7585], ["Ta", 0.8352, 0.457, 0.4668], ["O", 0.8864, 0.547, 0.6936], ["Nb", 0.3246, 0.4167, 0.8379], ["Ta", 0.9111, 0.0296, 0.8607], ["O", 0.5295, 0.8296, 0.7103], ["Ta", 0.9122, 0.3965, 0.725], ["O", 0.6257, 0.6239, 0.4017], ["O", 0.1598, 0.4527, 0.8155], ["O", 0.1394, 0.9044, 0.6257], ["O", 0.4936, 0.9392, 0.4317], ["O", 0.7587, 0.003, 0.7404], ["O", 0.9838, 0.7303, 0.9525], ["Nb", 0.3826, 0.8815, 0.4698], ["O", 0.8943, 0.0341, 0.6685], ["O", 0.8847, 0.3771, 0.986], ["O", 0.3656, 0.0176, 0.7291], ["O", 0.2045, 0.1212, 0.7595], ["Nb", 0.404, 0.6902, 0.7235], ["O", 0.5927, 0.7848, 0.8952], ["O", 0.972, 0.6413, 0.8757], ["O", 0.7591, 0.32, 0.4352], ["Nb", 0.7798, 0.8827, 0.7836], ["O", 0.4352, 0.2914, 0.8689], ["O", 0.333, 0.2692, 0.805], ["O", 0.3889, 0.8427, 0.8513]]}, "definitions": "The barrier for holes is the channel's valence edge less the insulator's, and that for electrons is the insulator's conduction edge less the channel's. By our own rule, the glass's valence edge passes over one filled level for every 20 anions, which in oxides usually puts it 0.2 to 0.7 eV under the highest, and with nitrogen can put it further. Its conduction edge passes over up to as many empty levels that are spread over fewer than ten atoms.", "run_times": ["r²SCAN and HSE06 on the channel's crystal in our DFT code (8 atoms): 26 s on 16 vCPUs (Intel Xeon).", "melt, quench and vibrations of the glass with PET-MAD, 6 runs (98 atoms): 1,903 to 2,252 s each on 4 vCPUs (AMD EPYC).", "r²SCAN relaxation of the glass in our DFT code, 6 runs (98 atoms): 242 to 1,054 s each on 16 vCPUs (AMD EPYC, Intel Xeon).", "levels of the glass in our DFT code, once with HSE06 and twice with dielectric-dependent PBE0, 6 runs (98 atoms): 221 to 472 s each on 16 vCPUs (AMD EPYC, Intel Xeon).", "melt and quench of the insulator on the channel with PET-MAD, 10 runs (209 atoms): 807 to 1,215 s each on 16 vCPUs (AMD EPYC).", "r²SCAN relaxation of the stack in our DFT code, 10 runs (209 atoms): 118 to 696 s each on 16 vCPUs (AMD EPYC, Intel Xeon)."]}